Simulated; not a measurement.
{"formula": "Y4Ni3Ga16", "space_group": "P4/mmm", "property": "optical response and colour of a metal", "method": {"name": "r²SCAN", "program": "dft", "known_error": "In our tests on 21 metals, its reflectance near 633 nm missed the measured one by 4 percentage points in the median, but by 19 to 28 in copper, TiN and AuAl₂, and in an earlier test by 38 in VN."}, "notes": ["The spectrum is that of independent particles, without local fields or spin–orbit coupling. The free electrons' damping isn't calculated, but taken as 0.1 eV. The transitions between bands are smeared by 0.1 eV, and their lifetimes, which would smooth peaks and dips, are left out.", "A reflectance is a flat surface's at normal incidence, and the colour is that of its mirror reflection in daylight. They and ε are means over polarisations. The film is free-standing and has that mean ε, and the sunlight is AM1.5G. The sphere is far smaller than the wavelength, and a value for a range is a mean over photon energy.", "The lowest plasmon is taken as the first energy at which ε₁ rises through zero with an ε₂ under 2, or under 5 if that zero is sharp. The strongest peak of energy loss can lie far higher. Over 8 eV ε₁ often grazes zero, so the plasmon can be many eV wide, and another zero could have counted. Its energy hasn't been tested against measurement."], "values": {"unscreened_plasma_energy_of_free_electrons_eV": 3.62, "least_unscreened_plasma_energy_over_polarisations_eV": 2.32, "polarisation_of_plasmon_and_onset": "across c", "lowest_plasmon_eV": 14.65, "interband_onset_eV": null, "reflectance_percent": {"450 nm": 63, "550 nm": 62, "633 nm": 60, "650 nm": 61}, "permittivity_at_633_nm": {"ε1": 1.0, "ε2": 31}, "interband_ε2": {"0.5 eV": 59, "0.75 eV": 51, "1 eV": 47, "1.25 eV": 41, "1.5 eV": 37, "2 eV": 31, "3 eV": 19, "5 eV": 8.0}, "colour_CIELAB": {"L*": 83, "a*": -1, "b*": -1, "C*": 1}, "sunlight_absorbed_by_an_opaque_piece_percent": 36, "daylight_through_a_10_nm_film_percent": 13, "width_of_hyperbolic_range_eV": 0.0, "absorption_of_a_small_sphere_in_water_um2_per_um3": {"400 to 700 nm": 10, "700 to 1350 nm": 3.6}, "mean_interband_ε2_from_800_to_2500_nm": 46}, "structure": {"cell": {"a": 6.024, "c": 10.949}, "sites": [["Y", "4i", 0, 0.5, 0.1928], ["Ni", "1a", 0, 0, 0], ["Ni", "2e", 0, 0.5, 0.5], ["Ga", "2g", 0, 0, 0.2263], ["Ga", "2h", 0.5, 0.5, 0.1985], ["Ga", "4j", 0.283, 0.283, 0], ["Ga", "8r", 0.2539, 0.2539, 0.3828]], "relaxed_in": "r²SCAN", "starting_structure": "a calculated one from the Alexandria database"}, "ground_state": {"method": "r²SCAN", "program": "dft", "energy_above_hull_meV_per_atom": 17, "magnetic_order": "none"}, "notes_on_the_results": {"notes": ["The free electrons' plasma energy is 3.62 eV (4.1 across c and 2.3 along c). The plasmon is given for light polarised across c, where the crystal conducts best. That polarisation's ε₁ first rises through zero at 1.25 eV, but with an ε₂ of 40 that is too damped to count as a plasmon. The lowest zero that is sharp, or has little loss, is the plasmon at 14.65 eV.", "For light polarised across c, the ε₂ of the transitions between bands is already over 1 at 0.3 eV, the lowest energy that is looked at, so no onset is given. A clear window, in which it stays under 1 just above the plasmon, is looked for only where the plasmon lies under 5 eV.", "At 633 nm, by axis, ε is −2.7 + 28i across c and 8.4 + 35i along c.", "The absorption of a small sphere of it in water has no strong, clear peak between 0.5 and 5 eV, but rises to 66 μm² per μm³ by 5 eV. The sphere's plasmon needs ε₁ near −3.5 and a small ε₂.", "From 0.3 eV, the lowest energy that is looked at, to 1.24 eV, ε₁ is negative for one polarisation and positive for another, and that is the widest of several such stretches. But to count as hyperbolic it has to be larger in size than ε₂ in both, and no such range is 0.05 eV wide. Within that stretch it comes nearest at 0.62 eV, where ε is −12 + 54i across c and 11 + 57i along c."]}, "run_times": {"this_property": ["r²SCAN single point with independent-particle optics (23 atoms, 150 k-points, 75-point k-mesh for the optics, 308 bands, k·p interpolation between the k-points): 4.0 min on 4 vCPUs (Intel Xeon)."]}}